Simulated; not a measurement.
{"formula": "RuRh9Pt2", "space_group": "P4/mmm", "property": "orbital make-up of the electronic states", "method": {"name": "r²SCAN, with Löwdin's projections of the states", "program": "our DFT code", "known_error": "In our tests on 61 crystals, our DFT code and VASP agreed within 0.05 eV on a centre and 1 point on a share nine times in ten, but another choice of orbitals often changes a share by 10 to 60% of itself, and typically moves a centre by 0.1 eV, or by 0.3 for an early metal's d and 0.7 for a metal's p."}, "notes": ["Our DFT code projects the states on free atoms' orbitals, made orthogonal by Löwdin's method, and our own script averages over energy, so counts and shares are approximate.", "A shell's centre is the mean energy of the middle 80% of its filled states, over all its element's atoms, and its marks are the means around their 10% and 90% points. Its count includes its share of the bonds, so a formally empty shell has one too.", "Energies are from the Fermi level, and states are counted down to −12 eV. A shell may have gaps between its marks, so its centre is a mean and needn't be a level. Weight in a distant band can pull a mark far out, and the centre too.", "Densities of states are of both spins, and are converged to about 5%, except beside narrow peaks and in dips. Those at the Fermi level are averaged over about 0.1 eV, so beside a steep edge they take in its tail.", "The rest of the states lies in shells that aren't named, such as most elements' outer s, or in no orbital, as between the atoms. Most metals' empty p shells aren't projected on, so their neighbours' counts and shares take in part of that weight.", "These states are calculated without spin–orbit coupling, which would split Pt 5d."], "values": {"filled_shells": {"Ru 4d": {"electrons_per_atom": 7.1, "centre_eV": -3.14, "lower_mark_eV": -5.6, "upper_mark_eV": -0.6}, "Rh 4d": {"electrons_per_atom": 8.1, "centre_eV": -3.1, "lower_mark_eV": -5.7, "upper_mark_eV": -0.7}, "Pt 5d": {"electrons_per_atom": 8.8, "centre_eV": -4.02, "lower_mark_eV": -6.0, "upper_mark_eV": -1.1}}, "states_at_the_fermi_level_per_eV_per_atom": 1.25, "mean_states_per_eV_per_atom_in_ranges_from_the_fermi_level": {"−1.5 to 0 eV": 1.22, "−0.3 to 0 eV": 1.16, "0 to 0.3 eV": 1.43, "0 to 1.5 eV": 1.03}, "shares_at_the_fermi_level_percent": {"Rh 4d": 74, "Pt 5d": 13, "Ru 4d": 8, "the rest": 4}, "states_at_the_fermi_level_per_eV_per_atom_of_its_element": {"Ru 4d": 1.22, "Rh 4d": 1.24, "Pt 5d": 0.98}}, "structure": {"cell": {"a": 3.817, "c": 11.492}, "sites": [["Ru", "1a", 0, 0, 0], ["Rh", "1c", 0.5, 0.5, 0], ["Rh", "2e", 0, 0.5, 0.5], ["Rh", "2h", 0.5, 0.5, 0.3305], ["Rh", "4i", 0, 0.5, 0.1621], ["Pt", "2g", 0, 0, 0.3344]], "relaxed_in": "r²SCAN", "starting_structure": "a calculated one from the Alexandria database"}, "ground_state": {"method": "r²SCAN", "program": "our DFT code", "energy_above_hull_meV_per_atom": 7, "magnetic_order": "none"}, "notes_on_the_results": {"notes": ["Within 1.5 eV of the Fermi level the density of states, per eV and atom and averaged over about 0.1 eV, is highest (1.71) at +0.45 eV. Within 1.5 eV of the Fermi level it is lowest (0.18) at the upper end of that range."]}, "run_times": {"this_property": ["Our DFT code, r²SCAN single point with density of states (12 atoms, 243 k-points, 1,734-point k-mesh for the density of states): 16 s on 16 vCPUs (AMD EPYC)."]}}